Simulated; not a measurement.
{"step": "CC(O)O* → CO2* + C*", "face": "Mo(321)", "about": "Part of a network of reactions for the thermal atomic layer deposition of Mo on itself. The slab was cut from the crystal at rev-vdW-DF2's lattice (a = 3.149 Å), and is 8.2 Å thick, with its lowest 45% of atoms held. It has narrow (110) terraces, between close-packed steps. In rev-vdW-DF2's tests of this slab with Cl, CO and an adatom, a finer k-mesh than the energies' moved an energy of adsorption by up to 0.02 eV (0.9%), a wider cell (where the site was the same) by 0.010 eV (0.5%), and more held layers by 0.007 eV (0.4%), where the percentages are of those energies' mean size.", "method": "Plane-wave PAW DFT in our DFT code. rev-vdW-DF2 made the structures and vibrations, from starts that learned potentials proposed, and r²SCAN+rVV10, optB88-vdW and RPBE are single points on those structures. optB88-vdW is close kin to rev-vdW-DF2, so their agreement shows little, and RPBE has no dispersion, so it binds large fragments too weakly. A star marks what is adsorbed. Each fragment is alone in its cell on a clean face, where a film that grows is crowded and rough. Energies are electronic, with no zero-point energy unless they say so. The slab is Mo66, with its lowest 30 atoms held, in a cell of 1.11 nm² by 25 Å, with a dipole correction. Its k-mesh is 2×2 shifted for structures and 3×3 for energies, which are extrapolated from a Gaussian smearing of 0.2 eV. Each energy had a search for lower electronic states. rev-vdW-DF2's also tested for a magnet, and the other methods have spin only where it found one. Wavenumbers are with the slab held still, so by the reduced mass the stretch of a bond to one of its atoms is too low, by up to about half where that atom is much the lighter. Reactants and products are each at their lowest found, and apart, from runs that aren't among those timed here. Atoms count as bonded within 1.22 times the sum of their covalent radii plus 0.1 Å, and hollows of different stacking aren't told apart.", "search": "The learned potential PET-MAD began 18 scans and 40 guesses with the bonds half made, and refined the lowest, which it also tried at 24 other places. Another learned potential climbed from 32 copies of the lowest tops. DFT tried 2 of the lowest paths, and a lower one may exist. Moves between sites and conformers are taken to be faster than the step. One calculator jumped between all these structures, which is the likely cause of any warning on its trajectory's energy.", "known_errors": ["Against 15 barriers of small molecules on Ru, Rh, Ir and NiAl, derived from measurements (three are those of functionals that match molecular beams, one of them RPBE), the mean absolute error was 0.41 eV (46% of the mean size) in rev-vdW-DF2, 0.50 (55%) in r²SCAN+rVV10, 0.35 (39%) in optB88-vdW and 0.16 (18%) in RPBE. On average rev-vdW-DF2 put the 7 from the gas 0.56 eV (77%) too low, the 5 splittings on the surface 0.29 eV (31%) too low and the 3 recombinations 0.28 eV (22%) too high. In rev-vdW-DF2, 29 differences between them of over 0.2 eV (0.87 on average) were 58% off, and 86% had the right sign. So rev-vdW-DF2 missed our pass mark (0.2 eV and 25%, with differences under 50% off and 85% right in sign). RPBE met it. Trends between faces are barely tested. No measured case had a halogen, a precursor or a large ligand, or was on Mo or a silicide.", "No measured case had B, Si, P, a bare cluster or a C–C scission, and the error in an energy of formation grows with each atom.", "A random 162 steps were searched again on PET-MAD alone, about three times as hard and from another seed. In rev-vdW-DF2 its top was over 0.1 eV lower (about 14% of a typical barrier) in 24, and that much higher in 11. Only 10 of the lower ones were converged saddles that lead to the products, and those were at most 0.5 eV lower.", "As a test of the program alone, VASP made r²SCAN+rVV10 single points on the same structures for 1099 steps of smaller fragments without spin. Its barriers differed from our DFT code's by a mean 0.004 eV (0.6% of their mean size), and by at most 0.03."], "outcome": "The top is a saddle that was converged on DFT's forces, with a negative curvature along its mode. DFT relaxations from its two sides gave the structures before and after it. Those could stop at 0.05 eV/Å, so either may be a shelf and no true minimum.", "top_above_the_reactants_eV": {"rev-vdW-DF2": 0.93, "r²SCAN+rVV10": 1.0, "optB88-vdW": 0.93, "RPBE": 0.91, "range": "0.09 eV, 10% of their mean size (0.07 eV without RPBE)"}, "reaction_energy_eV": {"rev-vdW-DF2": 0.05, "r²SCAN+rVV10": 0.02, "optB88-vdW": 0.05, "RPBE": 0.08, "range": "0.06 eV, of values near zero (0.03 eV without RPBE)", "signs": "too near zero to tell"}, "rates": {"about": "By transition-state theory, at kT/h over the highest in free energy of the top and the two sides, with no tunnelling, diffusion or count of equivalent paths. Where two fragments meet, a constant is per site, and is to be multiplied by both coverages. The adsorbate's atoms vibrate harmonically on a rigid slab, with imaginary modes and those under 50 cm⁻¹ raised to that, which understates the entropy of what is loosely bound.", "°C": [200, 300, 400], "forward": {"rev-vdW-DF2_zero_point_change_to_the_top_eV": -0.04, "rev-vdW-DF2_prefactor_over_the_top_at_300_°C_per_s": "6.3e+12", "log10_rate_constant_per_s": {"rev-vdW-DF2": [3.3, 5.0, 6.2], "r²SCAN+rVV10": [2.5, 4.3, 5.6], "optB88-vdW": [3.3, 5.0, 6.2], "RPBE": [3.5, 5.1, 6.3], "range": [1.0, 0.8, 0.7], "range_without_RPBE": [0.8, 0.7, 0.6]}}, "backward": {"rev-vdW-DF2_zero_point_change_to_the_top_eV": 0.01, "rev-vdW-DF2_prefactor_over_the_top_at_300_°C_per_s": "3.6e+12", "log10_rate_constant_per_s": {"rev-vdW-DF2": [3.1, 4.7, 5.9], "r²SCAN+rVV10": [1.9, 3.8, 5.1], "optB88-vdW": [3.1, 4.7, 5.9], "RPBE": [3.6, 5.1, 6.2], "range": [1.7, 1.3, 1.1], "range_without_RPBE": [1.2, 0.9, 0.8]}}}, "in_rev-vdW-DF2": {"apart": {"CC(O)O*": "C to 4 Mo; C to 1 Mo; O to 1 Mo; O to 2 Mo", "C*": "C to 4 Mo", "CO2*": "O to 2 Mo (×2); C to 2 Mo"}, "along_the_path": {"before": {"eV_against_the_top_on_the_structures_mesh": -0.93, "parting_C1–C2_Å": 1.43, "bonded": "C to 4 Mo; C to 1 Mo; O to 1 Mo; O to 2 Mo"}, "top": {"eV_against_the_top_on_the_structures_mesh": 0.0, "parting_C1–C2_Å": 2.25, "bonded": "C to 4 Mo; C to 3 Mo; O to 1 Mo (×2)"}, "after": {"eV_against_the_top_on_the_structures_mesh": -0.01, "parting_C1–C2_Å": 2.38, "bonded": "C to 4 Mo; C to 3 Mo; O to 1 Mo (×2)"}}, "at_the_top": {"bonds_to_the_slab_Å": {"C1–Mo(s)": [2.07, 2.07, 2.07, 2.19], "C2–Mo(s)": [2.18, 2.44, 2.67], "O3–Mo(s)": [2.13], "O4–Mo(s)": [2.06]}, "own_bonds_Å": {"C2–O3": 1.28, "C2–O4": 1.34}, "bader_charge_e": -2.22, "bader_charges_e": {"C1": -1.1, "C2": 1.1, "O3": -1.14, "O4": -1.09}, "work_function_eV": {"clean": 4.45, "with_it": 4.8}, "d_band_centre_of_the_bonded_atoms_when_clean_eV": -0.2, "largest_move_of_a_slab_atom_Å": 0.31, "wavenumbers_cm-1": "86 152 250 327 360 382 452 542 571 717 1027 1320", "structure_Å": "C1 0.00 0.00 0.02; C2 -1.66 1.32 0.76; O3 -1.18 2.39 1.24; O4 -2.24 0.42 1.57; Mo(s) 0.67 -1.15 -1.57; Mo(s) -1.46 0.87 -1.36; Mo(s) 1.46 1.30 -0.67; Mo(s) -1.25 -1.64 0.10; Mo(s) -0.55 3.36 -0.55; Mo(s) -3.65 0.07 0.11"}}, "doubts": ["Some of these results are doubtful; see the notes after them."], "notes_on_the_results": {"doubts": ["On a rigid slab the saddle has no imaginary mode, so its lowest one is left out of the rates."]}, "run_times": ["a search for a fragment's poses with the learned potential PET-MAD (70 atoms): 314 s on 16 vCPUs (AMD EPYC).", "a search for a step's saddles with the learned potential PET-MAD (70 atoms): 516 s on 16 vCPUs (AMD EPYC).", "rev-vdW-DF2 search for a saddle and its ends in our DFT code, with the learned potential PET-MAD choosing the steps (70 atoms): 496 s on 16 vCPUs (AMD EPYC).", "rev-vdW-DF2 relaxation of a slab in our DFT code (66 atoms): 29 s on 16 vCPUs (AMD EPYC).", "rev-vdW-DF2 single point on a slab in our DFT code, with a search for lower electronic states, 3 runs (66 to 70 atoms): 16 to 853 s each on 16 vCPUs (AMD EPYC, Intel Xeon).", "r²SCAN+rVV10 single point on a slab in our DFT code, with a search for lower electronic states, 2 runs (66 to 70 atoms): 117 to 697 s each on 16 vCPUs (AMD EPYC, Intel Xeon).", "optB88-vdW single point on a slab in our DFT code, with a search for lower electronic states, 2 runs (66 to 70 atoms): 36 to 102 s each on 16 vCPUs (AMD EPYC, Intel Xeon).", "RPBE single point on a slab in our DFT code, with a search for lower electronic states, 2 runs (66 to 70 atoms): 34 to 176 s each on 16 vCPUs (AMD EPYC, Intel Xeon).", "searches for saddles and their ends with a learned potential, and not DFT (70 atoms): 28 s on one shared H100.", "rev-vdW-DF2 force constants of an adsorbate by finite differences in our DFT code (70 atoms): 688 s on 16 vCPUs (Intel Xeon)."]}